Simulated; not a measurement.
{"formula": "Ra2HgO2I2", "space_group": "C2/m", "property": "refractive index and optical absorption", "method": {"name": "r²SCAN+rVV10 by independent particles, moved to HSE06's gap, without excitons, local fields, phonons or spin–orbit coupling", "program": "dft", "known_error": "In our tests on 54 crystals with direct gaps over 1.2 eV, it missed the refractive index measured below the gap by 3% on average, while Abbe numbers were about a quarter too high, and absorption near the edge was often only half the measured."}, "notes": ["If p, d or f levels of Hg and I form a band edge, spin–orbit coupling mixes them, which can shrink the spread between polarisations.", "The remaining notes are on the crystal's structure and ground state.", "Nearly all the compounds of Ra from which the hull is built are copies of like elements' compounds, so a missing competing phase is likelier than usual.", "The gap in r²SCAN+rVV10 is typically 20 to 30% too narrow, by our tests.", "With spin–orbit coupling a gap in r²SCAN+rVV10 is usually too narrow, so it needn't be nearer the real one than the gap without."], "caution": "Some of these results are doubtful; see the notes after them.", "values": {"refractive_index_at_long_wavelengths": 2.03, "electronic_permittivity": 4.13, "refractive_index_at_589_nm": 2.09, "refractive_index_at_589_nm_by_polarisation": {"along b": 2.06, "at 48° from c": 2.07, "at 14° from a": 2.14}, "birefringence_at_long_wavelengths": 0.082, "birefringence_at_589_nm": 0.089, "abbe_number": 25, "onset_of_direct_absorption_at_1_per_μm_eV": 4.37, "onset_above_band_gap_eV": 0.24, "onset_of_direct_absorption_at_10_per_μm_eV": 4.85, "direct_absorption_at_589_nm_per_μm": 0, "efficiency_of_an_ideal_solar_cell_0.5_μm_thick_by_direct_absorption_percent": 0.0}, "structure": {"cell": {"a": 12.649, "b": 4.51, "c": 8.967, "beta": 123.35}, "sites": [["Ra", "4i", 0.1989, 0, 0.7735], ["Hg", "2a", 0, 0, 0], ["O", "4i", 0.1777, 0, 0.0584], ["I", "4i", 0.4255, 0, 0.6433]], "relaxed_in": "r²SCAN+rVV10", "starting_structure": "a guess, made by putting other elements into another crystal's structure, with its cell estimated from like compounds, by learned potentials and a fit to DFT's volumes"}, "ground_state": {"method": "r²SCAN+rVV10", "program": "dft", "energy_above_hull_meV_per_atom": 0, "magnetic_order": "none"}, "notes_on_the_results": {"notes": ["Every transition is moved up by 0.65 eV, which makes the least direct gap 4.36 eV, as in HSE06. The band gap in HSE06 is 4.13 eV, and without phonons nothing is absorbed between the two.", "The transition across r²SCAN+rVV10's least direct gap, at Γ, is allowed: its Kane energy 2|p|²/m is 4.32 eV, as a mean over polarisations. That is summed over the 2 transitions within about 0.03 eV of the lowest.", "Some polarisation reaches 1 per μm at 4.36 eV, and at 4.52 eV all of them do, a spread of 0.15 eV. The first polarisation lies at 28° from a and the last at 53° from a, 81° apart.", "Up to 11 eV, the mean ε₂, smoothed by 0.1 eV, has a peak of 8.7 at 6.8 eV.", "Spin–orbit coupling, which is left out, narrows the least direct gap by 0.35 eV, and may move the onsets by as much.", "The onsets share the error of HSE06's gap. In our tests on crystals other than halides to which it gave 4 to 6 eV, HSE06 missed 14 measured band gaps by 0.4 eV on average, nearly always too narrow, and 28 edges of absorption by as much, either way."]}, "run_times": {"this_property": ["HSE06 single point with band energies (7 atoms, 30 k-points, bands at 6 k-points): 25 s on 16 vCPUs (Intel Xeon).", "r²SCAN+rVV10 single point with independent-particle optics, 2 runs (7 atoms, 80 k-points): 54 s (1 k-point for the optics, 29 empty bands) and 9.3 min (48 empty bands, k·p interpolation between the k-points) on 4 vCPUs (Intel Xeon).", "Together these used 48 vCPU-minutes."]}}